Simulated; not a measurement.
{"formula": "Ca4PdAg3", "space_group": "Pmm2", "property": "plasma frequency and Fermi velocity", "method": {"name": "r²SCAN", "program": "The DFT code and BoltzTraP2 26.3.1", "known_error": "In our tests on 28 metals, its plasma frequencies missed the measured ones by 13% in the median and were mostly too high, most of all in the magnets Fe and FeSn, at 1.7 and 2.6 times the measured."}, "notes": ["BoltzTraP2 interpolated the bands from 8487 irreducible k-points. The sums over the Fermi surface are at 300 K, without spin–orbit coupling. The plasma frequency is Drude's, unscreened. All electrons are taken to have one mean free path λ, which isn't calculated. Correlations that make electrons heavier are left out."], "values": {"plasma_frequency_eV": 4.34, "rms_fermi_velocity_1e5_m_per_s": 6.57, "resistivity_times_mean_free_path_1e-16_ohm_m2": 18.1, "lowest_plasma_frequency_eV": 3.56, "highest_plasma_frequency_eV": 5.3, "resistivity_times_mean_free_path_along_best_axis_1e-16_ohm_m2": 12.6, "resistivity_times_mean_free_path_along_worst_axis_1e-16_ohm_m2": 26.8}, "structure": {"cell": {"a": 4.087, "b": 4.563, "c": 11.103}, "sites": [["Ca", "1a", 0, 0, 0], ["Ca", "1b", 0, 0.5, 0.2962], ["Ca", "1c", 0.5, 0, 0.5219], ["Ca", "1d", 0.5, 0.5, 0.7904], ["Pd", "1a", 0, 0, 0.7275], ["Ag", "1b", 0, 0.5, 0.5805], ["Ag", "1c", 0.5, 0, 0.2251], ["Ag", "1d", 0.5, 0.5, 0.078]], "relaxed_in": "r²SCAN", "starting_structure": "a calculated one from the Alexandria database"}, "ground_state": {"method": "r²SCAN", "program": "dft", "energy_above_hull_meV_per_atom": 3, "magnetic_order": "none"}, "notes_on_the_results": {"notes": ["The plasma frequency is 5.30 eV along b, 3.97 along a and 3.56 along c, with a root mean square of 4.34. On their own k-mesh, these sums have 0.43 states per eV and atom at the Fermi level.", "The resistivity times λ is 12.6 × 10⁻¹⁶ Ω m² along b, 20.4 along a and 26.8 along c, with a harmonic mean of 18.1."]}, "run_times": {"this_property": ["r²SCAN single point with band energies (8 atoms, 240 k-points, bands at 72 k-points): 38 s on 4 vCPUs (AMD EPYC).", "r²SCAN single point with band energies, 17 runs (8 atoms, 240 k-points): from 16 s (bands at 189 k-points) to 47 s (bands at 1,415 k-points) on 16 vCPUs (AMD EPYC), summing to 8.8 min.", "BoltzTraP2, band interpolation and Boltzmann transport, 5 runs (8 atoms): from 7 s (5 bands, 72 irreducible k-points) to 73 s (6 bands, 3,120 irreducible k-points) on 4 vCPUs (AMD EPYC), summing to 1.8 min.", "BoltzTraP2, band interpolation and Boltzmann transport (8 atoms, 6 bands, 8,487 irreducible k-points): 4.1 min on 32 vCPUs (AMD EPYC).", "Together these used 4.7 vCPU-hours."]}}